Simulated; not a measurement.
{"material": "amorphous SiO₂/largely crystalline HfO₂ with an oxide layer of 75% Mo and 25% Ta", "family": "dipole layers between amorphous silica and largely crystalline hafnia", "design": {"dopant": "Ta", "codopant": "Mo", "share": 75}, "added_cations_1e14_per_cm2": {"Mo": 5.44, "Ta": 1.81}, "method": "Learned potentials made this structure. NEP89 quenched the two films, and PET-MAD relaxed them, and then, with every mass set to 25 u, melted the middle of the stack at 5000 K, held it at 3200 K for 4.5 ps, cooled it to 1400 K in 9 ps and then to 100 K, and relaxed it. r²SCAN at 500 eV (PAW, Γ point, dipole correction) then relaxed it for up to 12 steps, towards 0.12 eV/Å. Atoms tagged 0 stayed where the potentials put them, and those tagged 2 moved as one body. The undoped stacks' and crystalline oxides' values were calculated beforehand in the DFT code, with the same PAW files. A threshold shift is the vacuum step of a blank, which is the same stack with a layer of HfO₂, less this stack's.", "check_against_measurements": "This method missed its check: for six elements, differences between mean shifts were 0.32 V off, where 0.25 was allowed and predicting no change gives 0.44. That supports a large change's direction, and not its size. The other quantities are unchecked. No measured shift was compared for Mo.", "limits": "There is no silicon channel, gate metal or fixed charge, and the layer was put at the interface by hand. The potentials have no explicit long-range electrostatics. PET-MAD's energies favour large dipoles more than r²SCAN's do, so it probably exaggerates differences between layers. The slab's free faces can set its gap. The melt's height is fixed by an assumed volume for each oxide, which the added thickness mostly repeats.", "note": "This is one small glass. Its step scatters from glass to glass by 0.6 to 1.2 V, depending on the layer, so only the mean of many is a prediction. A state's shares are as the DFT code divides it among the atoms, and another division would give other shares.", "zero_of_the_shifts": "The blank only adds HfO₂ to HfO₂, which should shift nothing, yet its vacuum step lies 0.26 ± 0.05 V from that of the stack with no layer, for an unknown cause. So the zero of these shifts is unsure by about that much, and those from the blank were mostly more negative than the measured ones.", "threshold_shift_of_all_cells_V": {"mean": -0.42, "standard_error": 0.08, "cells": 127, "mean_from_the_stack_with_no_layer": -0.156}, "r2SCAN": {"vacuum_step_hafnia_less_silica_eV": -1.217, "slab_gap_eV": 2.339, "highest_filled_state_shares": {"Si": 0.0, "O": 0.96, "Hf": 0.04, "Mo": 0.0, "Ta": 0.0}, "lowest_empty_state_shares": {"Si": 0.01, "O": 0.38, "Hf": 0.01, "Mo": 0.59, "Ta": 0.0}, "threshold_shift_V": -0.865, "largest_force_left_eV_per_angstrom": 0.114, "dopants": {"Mo": {"effective_coordination_number": 4.0, "oxygen_bond_angstrom": 1.791, "share_of_its_oxygens_on_Si": 0.15, "share_of_its_oxygens_on_Hf": 0.65}, "Ta": {"effective_coordination_number": 4.38, "oxygen_bond_angstrom": 1.905, "share_of_its_oxygens_on_Si": 0.4, "share_of_its_oxygens_on_Hf": 0.5}}, "Si_O_Si_bridges": 43, "oxygens_on_one_Si": 10, "O_O_bonds": 0}, "structure_from_the_learned_potentials": {"cell_angstrom": [10.5, 10.5, 31.0], "elements": "Si Si Si O O Si O Si O O O O O Si O Si O Si O O O Si O O Si O O O O O Si Si Si O Si Si O Si O O O O Si O Si O O O O O Si Si O O O Si Si O O O Si O O Si O O O O O O O O Hf O O O Hf O O O O O O O O O O O Hf Hf O O O O Hf O Hf Hf Hf Hf Hf O O O O Hf O Hf O Hf Hf O O O O Hf O O Hf O Hf Hf Hf O O Hf Hf O Hf Hf O O O O Hf O O O O O O O O O O O Mo O O O O O O O O O Mo Mo Mo Mo O O O Ta O O Ta O O Mo O O O O O", "tags": "1000001001111010101000100000111111001100000110100011111111101111011010001222122122122221111112211121212112121222112111222112211122122121112212211111111111111111111111111111111", "positions_angstrom": [[4.249, 6.526, 12.248], [4.351, 6.326, 9.058], [2.448, 8.462, 8.209], [2.838, 4.144, 6.369], [7.627, 9.33, 5.511], [5.653, 1.527, 7.959], [5.06, 0.893, 9.292], [7.677, 0.293, 6.206], [6.146, 0.677, 6.639], [8.437, 6.08, 14.914], [7.936, 9.369, 11.762], [3.967, 6.327, 10.666], [2.902, 6.172, 13.175], [7.079, 5.138, 6.312], [8.199, 1.553, 12.092], [1.261, 4.443, 6.619], [1.763, 3.598, 10.593], [0.442, 7.311, 6.56], [4.227, 9.624, 10.914], [1.574, 8.473, 6.826], [0.241, 3.421, 5.818], [9.214, 2.897, 6.134], [9.176, 7.23, 12.562], [8.537, 1.519, 5.475], [8.112, 7.9, 6.142], [5.745, 7.101, 8.9], [7.882, 7.853, 7.762], [10.353, 6.924, 8.011], [9.69, 3.516, 10.425], [9.786, 2.906, 14.533], [0.251, 7.311, 9.542], [9.443, 2.012, 11.114], [8.584, 7.969, 11.261], [0.372, 5.876, 10.301], [7.291, 6.694, 8.752], [4.309, 4.074, 7.048], [5.894, 0.047, 12.739], [7.533, 0.156, 12.689], [3.362, 9.729, 8.557], [4.557, 2.524, 7.36], [8.149, 4.062, 5.75], [8.451, 0.153, 7.624], [8.473, 1.536, 8.492], [9.784, 8.356, 10.277], [3.748, 0.143, 9.798], [7.405, 5.312, 7.903], [1.57, 8.226, 9.534], [3.285, 7.091, 8.124], [7.002, 2.208, 8.562], [9.685, 7.836, 5.707], [4.572, 9.618, 12.472], [9.238, 5.901, 13.469], [7.789, 6.871, 10.303], [5.429, 5.537, 12.772], [0.266, 5.456, 13.696], [8.517, 10.118, 15.669], [2.979, 1.192, 13.868], [9.169, 1.068, 9.842], [0.386, 1.638, 11.76], [4.376, 4.826, 8.482], [1.87, 2.155, 11.313], [4.662, 8.015, 12.712], [2.734, 2.264, 12.669], [0.523, 4.325, 9.825], [0.984, 4.418, 8.239], [2.57, 1.126, 10.279], [3.27, 10.255, 13.204], [9.368, 2.627, 7.732], [8.025, 0.219, 14.251], [7.318, 6.586, 5.577], [1.026, 5.926, 5.981], [5.529, 4.662, 6.122], [9.787, 8.15, 19.711], [3.82, 6.426, 23.702], [6.307, 1.18, 25.462], [3.82, 9.926, 23.704], [4.196, 4.337, 20.164], [6.349, 6.426, 23.505], [1.102, 6.422, 23.526], [1.125, 7.56, 14.99], [6.306, 4.678, 25.459], [3.508, 1.172, 25.522], [2.331, 0.962, 21.751], [8.747, 8.174, 25.525], [1.062, 4.673, 25.482], [6.307, 8.183, 25.455], [9.076, 2.919, 23.71], [10.486, 4.629, 21.927], [1.666, 9.631, 21.438], [9.874, 0.777, 18.566], [5.209, 5.955, 19.511], [4.432, 0.978, 17.533], [0.429, 5.698, 16.638], [6.349, 9.933, 23.501], [2.359, 6.423, 25.105], [7.117, 9.536, 16.482], [1.373, 6.313, 21.489], [7.014, 8.53, 18.505], [10.194, 1.171, 24.005], [5.349, 2.355, 16.134], [7.6, 9.924, 25.09], [1.566, 0.941, 18.083], [1.103, 9.924, 23.524], [2.855, 5.095, 18.582], [0.386, 6.304, 19.672], [2.358, 2.922, 25.105], [2.574, 7.864, 21.391], [10.191, 4.671, 24.008], [7.818, 10.399, 21.367], [7.6, 6.424, 25.092], [2.358, 9.923, 25.106], [9.076, 9.922, 23.708], [10.473, 8.049, 21.708], [8.527, 7.256, 17.697], [6.351, 2.922, 23.502], [1.546, 2.708, 21.525], [4.226, 1.66, 14.729], [7.798, 4.804, 21.273], [7.599, 2.92, 25.091], [3.507, 8.173, 25.521], [4.938, 4.676, 23.986], [4.62, 5.76, 17.404], [6.492, 6.254, 21.32], [1.104, 2.918, 23.523], [3.822, 2.925, 23.706], [9.197, 3.411, 20.882], [0.84, 4.737, 18.409], [7.215, 2.395, 17.079], [4.937, 8.177, 23.984], [4.939, 1.176, 23.985], [6.069, 3.336, 19.499], [1.063, 8.175, 25.482], [8.746, 4.67, 25.523], [9.372, 0.635, 16.597], [10.192, 8.174, 24.007], [4.476, 3.818, 16.945], [8.991, 4.432, 18.854], [0.312, 9.967, 19.987], [1.063, 1.175, 25.482], [8.749, 1.17, 25.524], [10.198, 1.805, 21.775], [9.077, 6.423, 23.713], [3.506, 4.675, 25.52], [3.301, 2.448, 19.802], [2.528, 4.61, 21.306], [3.102, 6.114, 15.964], [6.175, 10.005, 21.383], [5.881, 9.765, 19.584], [8.594, 2.034, 19.394], [5.631, 6.278, 15.43], [5.59, 8.215, 21.848], [6.353, 3.548, 14.772], [8.662, 9.688, 18.765], [6.696, 5.037, 17.544], [6.863, 8.189, 14.136], [0.33, 2.985, 17.179], [7.4, 3.644, 18.359], [3.17, 0.932, 18.785], [1.854, 6.023, 14.683], [5.892, 8.23, 15.536], [1.83, 3.976, 15.047], [7.764, 7.575, 20.174], [1.632, 1.175, 14.837], [9.992, 7.413, 16.567], [0.578, 3.216, 19.778], [0.387, 8.306, 17.876], [6.719, 5.189, 14.132], [8.131, 4.856, 12.852], [5.203, 0.927, 21.794], [0.681, 2.68, 15.437], [5.086, 4.852, 21.852], [5.498, 7.688, 17.456], [4.489, 9.102, 15.22], [9.394, 8.799, 15.397], [3.148, 9.98, 19.735]]}, "structure_after_r2SCAN": {"cell_angstrom": [10.5, 10.5, 31.0], "elements": "Si Si Si O O Si O Si O O O O O Si O Si O Si O O O Si O O Si O O O O O Si Si Si O Si Si O Si O O O O Si O Si O O O O O Si Si O O O Si Si O O O Si O O Si O O O O O O O O Hf O O O Hf O O O O O O O O O O O Hf Hf O O O O Hf O Hf Hf Hf Hf Hf O O O O Hf O Hf O Hf Hf O O O O Hf O O Hf O Hf Hf Hf O O Hf Hf O Hf Hf O O O O Hf O O O O O O O O O O O Mo O O O O O O O O O Mo Mo Mo Mo O O O Ta O O Ta O O Mo O O O O O", "tags": "1000001001111010101000100000111111001100000110100011111111101111011010001222122122122221111112211121212112121222112111222112211122122121112212211111111111111111111111111111111", "positions_angstrom": [[4.379, 6.415, 12.222], [4.351, 6.326, 9.058], [2.448, 8.462, 8.209], [2.838, 4.144, 6.369], [7.627, 9.33, 5.511], [5.653, 1.527, 7.959], [5.071, 0.89, 9.292], [7.677, 0.293, 6.206], [6.146, 0.677, 6.639], [8.63, 5.911, 14.861], [8.008, 9.273, 11.791], [3.998, 6.265, 10.661], [3.083, 5.989, 13.168], [7.079, 5.138, 6.312], [8.252, 1.472, 12.117], [1.261, 4.443, 6.619], [1.798, 3.541, 10.588], [0.442, 7.311, 6.56], [4.325, 9.596, 10.901], [1.574, 8.473, 6.826], [0.241, 3.421, 5.818], [9.214, 2.897, 6.134], [9.271, 7.089, 12.519], [8.537, 1.519, 5.475], [8.112, 7.9, 6.142], [5.745, 7.101, 8.9], [7.882, 7.853, 7.762], [10.353, 6.924, 8.011], [9.732, 3.482, 10.437], [9.849, 2.804, 14.576], [0.282, 7.276, 9.54], [9.472, 1.978, 11.126], [8.636, 7.876, 11.269], [0.422, 5.844, 10.302], [7.291, 6.694, 8.752], [4.309, 4.074, 7.048], [5.98, -0.059, 12.782], [7.618, 0.06, 12.705], [3.362, 9.729, 8.557], [4.557, 2.524, 7.36], [8.149, 4.062, 5.75], [8.451, 0.153, 7.624], [8.473, 1.536, 8.492], [9.806, 8.305, 10.274], [3.785, 0.108, 9.807], [7.405, 5.312, 7.903], [1.589, 8.208, 9.539], [3.285, 7.091, 8.124], [7.002, 2.208, 8.562], [9.685, 7.836, 5.707], [4.663, 9.52, 12.461], [9.402, 5.748, 13.406], [7.805, 6.822, 10.298], [5.607, 5.453, 12.681], [0.436, 5.326, 13.62], [8.716, 9.921, 15.624], [3.054, 1.066, 13.843], [9.168, 1.063, 9.84], [0.415, 1.593, 11.761], [4.376, 4.826, 8.482], [1.902, 2.095, 11.313], [4.764, 7.916, 12.659], [2.793, 2.153, 12.656], [0.56, 4.289, 9.83], [0.984, 4.418, 8.239], [2.581, 1.053, 10.286], [3.352, 10.121, 13.205], [9.368, 2.627, 7.732], [8.153, 0.066, 14.251], [7.318, 6.586, 5.577], [1.026, 5.926, 5.981], [5.529, 4.662, 6.122], [10.046, 7.917, 19.681], [4.138, 6.185, 23.651], [6.625, 0.939, 25.41], [4.138, 9.685, 23.652], [4.495, 4.105, 20.117], [6.667, 6.186, 23.453], [1.42, 6.181, 23.474], [1.332, 7.376, 14.975], [6.624, 4.437, 25.407], [3.825, 0.931, 25.471], [2.622, 0.737, 21.693], [9.065, 7.933, 25.473], [1.379, 4.432, 25.43], [6.625, 7.942, 25.403], [9.394, 2.678, 23.659], [10.793, 4.384, 21.871], [1.959, 9.41, 21.374], [10.129, 0.515, 18.512], [5.489, 5.717, 19.444], [4.681, 0.764, 17.449], [0.639, 5.493, 16.575], [6.667, 9.692, 23.449], [2.676, 6.182, 25.054], [7.336, 9.317, 16.436], [1.668, 6.085, 21.438], [7.256, 8.299, 18.454], [10.512, 0.93, 23.953], [5.546, 2.18, 16.047], [7.918, 9.683, 25.038], [1.813, 0.735, 18.024], [1.421, 9.683, 23.473], [3.101, 4.889, 18.549], [0.659, 6.098, 19.621], [2.676, 2.681, 25.053], [2.866, 7.642, 21.35], [10.509, 4.43, 23.956], [8.139, 10.108, 21.295], [7.917, 6.183, 25.04], [2.676, 9.682, 25.054], [9.394, 9.681, 23.657], [10.766, 7.816, 21.661], [8.694, 7.008, 17.575], [6.669, 2.681, 23.451], [1.843, 2.495, 21.468], [4.276, 1.548, 14.728], [8.122, 4.598, 21.269], [7.917, 2.68, 25.04], [3.825, 7.932, 25.47], [5.256, 4.435, 23.934], [4.848, 5.56, 17.363], [6.797, 6.013, 21.281], [1.422, 2.677, 23.471], [4.14, 2.684, 23.655], [9.481, 3.181, 20.821], [1.09, 4.533, 18.359], [7.411, 2.167, 16.986], [5.255, 7.936, 23.932], [5.257, 0.935, 23.933], [6.373, 3.128, 19.463], [1.38, 7.934, 25.431], [9.063, 4.43, 25.471], [9.592, 0.425, 16.544], [10.51, 7.933, 23.956], [4.698, 3.618, 16.913], [9.233, 4.215, 18.797], [0.587, 9.724, 19.927], [1.381, 0.934, 25.43], [9.067, 0.929, 25.472], [10.5, 1.582, 21.701], [9.395, 6.182, 23.661], [3.824, 4.434, 25.468], [3.58, 2.217, 19.742], [2.838, 4.393, 21.274], [3.293, 5.891, 15.935], [6.481, 9.762, 21.329], [6.147, 9.551, 19.532], [8.891, 1.81, 19.309], [5.825, 6.08, 15.386], [5.898, 7.983, 21.793], [6.479, 3.382, 14.65], [8.91, 9.436, 18.71], [6.949, 4.812, 17.462], [7.01, 7.959, 14.05], [0.53, 2.788, 17.152], [7.655, 3.421, 18.266], [3.429, 0.714, 18.71], [2.029, 5.826, 14.669], [6.098, 8.043, 15.491], [1.954, 3.785, 14.975], [8.039, 7.327, 20.1], [1.683, 1.0, 14.771], [10.16, 7.19, 16.474], [0.87, 3.043, 19.727], [0.555, 8.08, 17.79], [6.878, 5.034, 14.048], [8.312, 4.686, 12.795], [5.537, 0.697, 21.752], [0.787, 2.515, 15.397], [5.399, 4.607, 21.79], [5.703, 7.496, 17.396], [4.709, 8.934, 15.166], [9.586, 8.607, 15.314], [3.413, 9.761, 19.658]]}, "run_times": ["melt and quench of 2 cells with the learned potential PET-MAD, 64 runs (175 atoms): 2,414 to 6,155 s each on 4 vCPUs (AMD EPYC, Intel Xeon).", "r²SCAN relaxation, 128 runs (175 atoms): 132 to 1,248 s each on 16 vCPUs (AMD EPYC, Intel Xeon).", "HSE06 single point, 4 runs (175 atoms): 655 to 1,782 s each on 16 vCPUs (AMD EPYC, Intel Xeon)."]}